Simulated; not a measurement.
{"formula": "In2SnBi", "space_group": "P4/mmm", "property": "Mössbauer parameters", "of": {"nucleus": "119Sn"}, "method": {"name": "r²SCAN+rVV10", "program": "dft", "known_error": "In our tests its isomer shifts missed 27 measured ones by 0.12 mm/s on average, and its splittings were typically a quarter off, and too large for tin(II)."}, "notes": ["The parameters are for atoms at rest. Velocities are for the γ ray of 23.87 keV. The splitting has the sign of eQVzz, for the excited level's tabulated quadrupole moment Q of −132 mb (Stone, IAEA, INDC(NDS)-0833, 2021).", "The isomer shift is against CaSnO₃ or SnO₂, from the density at the nucleus by a straight line that is fitted to the measured shifts of 27 sites. How well it ranks similar crystals hasn't been tested.", "Spin–orbit coupling is left out, which can move the gradients at and beside In, Sn and Bi. In our tests it moved some heavy elements' by next to nothing, and Bi's in Bi₂Se₃ by over half."], "values": {"sites": {"Sn": {"isomer_shift_mm_per_s": 2.94, "quadrupole_splitting_mm_per_s": 0.37, "Vzz_1e21_V_per_m2": -4.49, "asymmetry": 0, "Vzz_axis": "along c"}}}, "structure": {"cell": {"a": 5.063, "c": 4.309}, "sites": [["In", "2e", 0, 0.5, 0.5], ["Sn", "1a", 0, 0, 0], ["Bi", "1c", 0.5, 0.5, 0]], "relaxed_in": "r²SCAN+rVV10", "starting_structure": "a calculated one from the Alexandria database"}, "ground_state": {"method": "r²SCAN+rVV10", "program": "dft", "energy_above_hull_meV_per_atom": 108, "magnetic_order": "none"}, "notes_on_the_results": {"notes": ["By Löwdin's projections, Sn's valence shell holds 1.63 s and 2.27 p electrons, of which the p orbital along the axis of Vzz holds 0.79 electrons, and the two across it 0.74 each on average. These counts move charge from anions to cations, so they compare only between sites with like neighbours, and to about 0.03 electron. In our tests an imbalance of under 0.2 electron followed the gradient poorly. In a few test crystals an s electron was worth about +3.6 mm/s of shift, and a p electron −0.4."]}, "run_times": {"this_property": ["r²SCAN+rVV10 single point with electric field gradients, 2 runs (4 atoms): 7 s (8,712 k-points) and 7 s (3,328 k-points) on 16 vCPUs.", "r²SCAN+rVV10 single point (4 atoms, 1,936 k-points): 30 s on 4 vCPUs (Intel Xeon).", "Together these used 5.7 vCPU-minutes."]}}